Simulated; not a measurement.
{"material": "amorphous C₅₅H₄₅ at 2.090 g/cm³", "nominal_atomic_percent": {"C": 55.0, "H": 45.0}, "how_its_cells_were_made": "Learned potentials (NEPs) cooled 6 melts of about 147 atoms (starting temperature 4000 K) at 8.8 to 140 K/ps, at the stated density. Of several coolings of each, the amorphous one of lowest energy was annealed by the learned potential PET-MAD. The amorphous ones were 6 from NEP89. VASP, in r²SCAN+rVV10 without spin, then relaxed each glass's atoms at 0 K. Springs hindered gas molecules from forming while it was hot. The density is an input. So fast a quench leaves far more dangling bonds than a real film has, and the composition may really crystallise or unmix.", "cell": "Number 4 of 6. One cell's values scatter about the glass's.", "atoms_in_the_cell": {"C": 81, "H": 66}, "structure": {"method": "A learned potential's quench, last relaxed in r²SCAN+rVV10 by our DFT code.", "cubic_cell_side_angstrom": 9.382, "positions_angstrom": {"C": [[1.93, 7.73, 6.98], [0.76, 0.98, 0.08], [5.33, 3.87, 6.51], [1.45, 8.07, 0.31], [0.06, 1.86, 3.97], [1.17, 0.74, 6.5], [1.55, 1.36, 1.32], [2.33, 1.28, 5.64], [2.63, 7.67, 5.78], [6.85, 7.48, 8.36], [5.6, 2.58, 6.63], [1.44, 8.97, 7.44], [0.38, 3.76, 2.34], [5.07, 8.41, 0.35], [2.75, 4.34, 8.39], [1.58, 0.3, 2.41], [7.56, 4.84, 1.36], [0.21, 3.93, 6.02], [5.49, 6.81, 8.13], [1.22, 9.13, 8.79], [2.88, 0.34, 3.17], [6.09, 2.17, 8.93], [2.17, 6.12, 2.15], [2.16, 5.05, 3.2], [7.46, 8.54, 1.28], [0.5, 0.49, 3.46], [8.8, 2.93, 3.13], [4.62, 3.46, 3.3], [2.82, 3.52, 1.41], [1.32, 7.21, 2.67], [7.46, 3.26, 3.25], [7.36, 8.03, 6.99], [7.44, 7.2, 1.86], [7.23, 1.14, 4.65], [3.39, 1.3, 6.7], [4.1, 9.32, 1.06], [6.95, 8.02, 4.22], [5.15, 5.67, 4.04], [1.17, 8.36, 1.74], [9.02, 5.33, 6.25], [5.13, 5.74, 9.12], [6.95, 6.98, 3.16], [5.25, 2.24, 3.79], [7.17, 9.28, 3.78], [3.98, 9.01, 2.51], [8.06, 2.69, 7.51], [4.58, 4.39, 4.3], [2.39, 4.46, 0.31], [4.64, 1.65, 6.02], [7.7, 3.79, 0.35], [4.19, 1.43, 0.98], [7.03, 4.56, 2.64], [6.54, 8.6, 0.06], [6.6, 2.28, 3.91], [3.4, 6.59, 5.45], [2.64, 5.41, 7.43], [8.44, 2.95, 6.04], [4.46, 1.42, 4.7], [7.16, 0.22, 2.31], [4.43, 6.74, 4.48], [6.99, 2.54, 0.62], [9.25, 6.21, 5.08], [2.82, 2.09, 0.89], [6.64, 7.59, 5.69], [4.12, 4.23, 5.72], [1.72, 6.81, 9.21], [7.67, 6.18, 0.95], [9.17, 0.53, 6.02], [8.59, 1.62, 5.2], [3.34, 5.41, 6.22], [4.88, 1.72, 9.13], [8.32, 3.79, 8.53], [6.66, 2.1, 7.57], [6.41, 5.68, 3.35], [1.69, 5.68, 0.77], [1.89, 3.71, 2.63], [7.89, 6.55, 8.92], [2.01, 6.62, 7.86], [4.27, 3.93, 1.91], [3.12, 0.91, 4.38], [4.62, 8.02, 8.35]], "H": [[7.86, 1.04, 2.2], [4.09, 5.85, 9.38], [7.6, 3.48, 5.6], [0.11, 8.53, 1.71], [4.72, 7.75, 4.24], [8.78, 7.18, 5.16], [6.71, 0.18, 8.98], [0.62, 5.44, 0.87], [6.63, 6.51, 5.66], [0.88, 9.35, 4.31], [8.88, 6.99, 8.78], [9.13, 4.46, 8.32], [3.19, 6.48, 1.99], [0.23, 3.57, 1.28], [5.01, 7.51, 0.96], [3.16, 9.04, 0.6], [4.31, 5.01, 1.95], [0.92, 6.41, 5.0], [7.85, 5.67, 8.31], [4.92, 9.17, 3.03], [3.76, 7.94, 2.63], [7.95, 5.24, 6.45], [8.61, 0.46, 6.93], [2.19, 2.94, 3.34], [5.41, 6.42, 7.13], [0.73, 3.94, 5.06], [5.28, 4.73, 8.74], [9.1, 0.85, 0.35], [0.07, 5.8, 7.12], [8.42, 8.71, 0.8], [3.41, 3.52, 8.12], [7.23, 9.09, 7.04], [1.41, 5.26, 3.94], [6.2, 0.65, 2.08], [3.43, 3.4, 5.76], [5.98, 4.63, 6.9], [6.78, 1.04, 7.35], [9.04, 8.95, 5.54], [0.05, 4.78, 2.46], [0.96, 3.68, 6.77], [3.09, 2.03, 7.44], [6.61, 0.89, 5.5], [3.42, 0.33, 7.2], [5.61, 7.9, 5.87], [3.57, 7.84, 8.3], [1.71, 7.54, 3.63], [4.37, 1.32, 8.3], [4.89, 8.79, 7.62], [4.96, 3.65, 1.13], [8.88, 5.74, 4.18], [2.07, 2.34, 5.51], [0.79, 1.87, 8.83], [4.73, 1.76, 1.86], [7.74, 1.76, 0.68], [8.42, 7.83, 6.95], [9.03, 9.28, 3.19], [0.92, 2.11, 1.74], [3.09, 5.08, 3.73], [8.68, 1.88, 7.86], [5.68, 5.81, 0.66], [2.68, 2.17, 9.2], [1.08, 1.6, 7.16], [2.69, 8.53, 5.15], [0.33, 6.79, 2.87], [6.46, 2.54, 1.56], [0.96, 2.34, 4.29]]}}, "density": {"method": "It's an input.", "g_per_cm3": 2.09}, "pressure": {"method": "The static pressure at that density, in r²SCAN+rVV10 by our DFT code.", "known_error": "It was within 1.5 GPa of VASP's in 19 films. It depends on the quench, and isn't a prediction of a deposited film's stress.", "caution": "Some of these results are doubtful; see the notes after them.", "gpa": 16.1, "notes_on_the_results": {"caution": ["At this density the quenched network is strongly compressed, so the values below aren't those of a film that is free of stress."]}}, "thermal_conductivity": {"method": "Calculated by the harmonic theory of Allen and Feldman, in r²SCAN+rVV10 without spin, by our plane-wave PAW DFT code. That relaxed the cell's atoms again at its volume, to 0.003 eV/Å, and found its force constants by perturbation theory, at 500 eV and the k-point (¼, ¼, ¼). They were interpolated to 4×4×4 wavevectors, with the long-ranged forces of the Born charges. A mode's diffusivity sums its couplings to the others by the heat flux, and we gave that sum's delta function a Gaussian's standard deviation of 2.6 meV, which is four spacings of the lower half of the modes. The modes have Bose–Einstein statistics, and the structure is frozen at every temperature. Anharmonicity, the long free paths of sound waves, any electrons' heat and a film's interfaces are left out.", "known_error": "It failed its check, and can read far too low. For 17 films of silicon nitride, silicon and carbon at room temperature, it gave a median 0.7 of the measured value, and 0.4 to 1.0 for eight in ten. It told them apart no better than one constant does. Hydrogenated silicon came out at a third of the measured value, and a bulk diamond-like carbon at under a tenth. Three carbon films read 0.8 to 1.5 at room temperature, and 0.4 to 0.9 at 100 K.", "cautions": ["Some of these results are doubtful; see the notes after them."], "at_300_k_w_per_m_k": 1.29, "along_x_y_and_z_at_300_k_w_per_m_k": [1.0, 1.38, 1.5], "by_temperature_w_per_m_k": {"100 K": 0.404, "150 K": 0.678, "200 K": 0.919, "250 K": 1.12, "300 K": 1.29, "400 K": 1.56, "500 K": 1.74, "600 K": 1.86}, "notes_on_the_results": {"cautions": ["In this cell, halving or doubling the Gaussian changes the value at 100 K by 19%."]}}, "dielectric_response": {"method": "Perturbation theory in r²SCAN+rVV10 by our DFT code, on a shifted 2×2×2 mesh, with the ions' part from the harmonic modes at Γ. One soft mode can dominate that part in a cell.", "known_error": "These weren't checked against measurements, and defect levels in a quenched cell's gap can inflate them. In 16 cells the electronic constant was a median 7% above that of a method in VASP, and the static one 11%.", "electronic_dielectric_constant": 5.54, "static_dielectric_constant": 5.76, "mean_born_charges_e": {"C": -0.02, "H": 0.02}}, "run_times": ["r²SCAN+rVV10 relaxation, perturbation theory with a field and Allen–Feldman sums in our DFT code (147 atoms): 610 s on 16 vCPUs (AMD EPYC)."]}